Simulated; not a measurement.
{"formula": "K3La3CeSe8", "space_group": "R-3m", "property": "spin–orbit splittings at the band edges", "method": {"name": "r²SCAN with spin–orbit coupling", "program": "dft", "known_error": "In our tests on 11 semiconductors with no atom heavier than tellurium, r²SCAN's split-off energies were typically 5% under the measured ones (in Carrier and Wei, arXiv:cond-mat/0403409), while its gaps are usually too narrow, and its spin splittings have had only one test against measurement (Sakano et al., arXiv:1205.3005)."}, "notes": ["The bands, and so the gap, were made self-consistent with spin–orbit coupling, with no atom moved.", "The crystal has an inversion, which with time reversal keeps every level twofold, so no band's spins are split.", "Coordinates of k are in the reciprocal axes of the conventional cell.", "The remaining notes are on the crystal's structure and ground state.", "r²SCAN leaves the 4f electron of trivalent Ce at the Fermi level, which can make an insulator a metal. A partly filled 4f shell has several states in r²SCAN, and a calculation can end in one that is up to 0.1 eV per atom above the lowest.", "The gap in r²SCAN+rVV10 is typically 20 to 30% too narrow, by our tests."], "caution": "The crystal's structure or ground state is in some doubt; see the notes after the results.", "structure": {"cell": {"a": 8.747, "c": 22.723}, "sites": [["K", "9d", 0.5, 0, 0.5], ["La", "9e", 0.5, 0, 0], ["Ce", "3a", 0, 0, 0], ["Se", "6c", 0, 0, 0.2614], ["Se", "18h", 0.1594, 0.8406, 0.0686]], "relaxed_in": "r²SCAN+rVV10", "starting_structure": "a calculated one from the Alexandria database"}, "values": {"r²SCAN_gap_without_the_coupling_eV": 1.3, "r²SCAN_gap_with_the_coupling_eV": 1.13, "valence_top_at": "Γ", "conduction_bottom_at": "zone-boundary point k = (0, 0.5, 1)", "valence_spin_splitting_meV": 0, "valence_spin_splitting_coefficient_α_eV_Å": 0, "conduction_spin_splitting_meV": 0, "conduction_spin_splitting_coefficient_α_eV_Å": 0}, "ground_state": {"method": "r²SCAN+rVV10", "program": "dft", "energy_above_hull_meV_per_atom": 47, "magnetic_order": "none"}, "notes_on_the_results": {"notes": ["Without the coupling, neither edge is a threefold level that lies clear of the other bands, so no split-off energy is given.", "The remaining notes are on the crystal's structure and ground state.", "Its Ce comes out tetravalent, with no moment, which is doubtful in a compound without N, O, F or Cl: in our tests Ce was trivalent in all 30 such compounds that had a gap and a measured structure, though most of their formulas ask for that. So the real crystal, if it exists, may have moments on Ce, and then a narrower gap or none, whatever the method's usual error."]}, "run_times": {"this_property": ["r²SCAN single point, 2 runs (15 atoms): 14 s (108 k-points) and 17 s (25 k-points) on 4 vCPUs.", "r²SCAN single point with band energies, 2 runs (15 atoms, 25 k-points): 12 s (bands at 35 k-points) and 20 s (bands at 43 k-points) on 16 vCPUs (Intel Xeon).", "r²SCAN+SOC single point with band energies (15 atoms, 25 k-points, with a search for the band edges over many further k-points): 25 s on 16 vCPUs (Intel Xeon).", "Together these used 17 vCPU-minutes."]}}